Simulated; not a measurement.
{"material": "amorphous SiO₂/largely crystalline HfO₂ with an oxide layer of 50% Al and 50% Ho, at 10.9×10¹⁴ cations/cm²", "family": "thinner and thicker dipole layers between amorphous silica and largely crystalline hafnia", "design": {"dopant": "Al", "codopant": "Ho", "share": 50, "cations": 12}, "added_cations_1e14_per_cm2": {"Al": 5.44, "Ho": 5.44}, "method": "Learned potentials made this structure. NEP89 quenched the two films, and PET-MAD relaxed them, and then, with every mass set to 25 u, melted the middle of the stack at 5000 K, held it at 3200 K for 4.5 ps, cooled it to 1400 K in 9 ps and then to 100 K, and relaxed it. r²SCAN in our DFT code at 500 eV (PAW, Γ point, dipole correction) then relaxed it for up to 12 steps, towards 0.12 eV/Å. Atoms tagged 0 stayed where the potentials put them, and those tagged 2 moved as one body. The undoped stacks' and crystalline oxides' values were calculated beforehand in our DFT code, with the same PAW files. A threshold shift is the vacuum step of a blank, which is the same stack with a layer of HfO₂, less this stack's. The learned potential is poor for open 4f shells, so it melted Y in place of Ho, and only the DFT relaxation tells the two apart. There Ho is trivalent, with its 4f electrons held in the core, so their levels are left out of the gap. The blank's layer has as many cations as this one. What HSE06 adds to the blank is taken from a blank with eight. No cell was tested for whether bonds still join the silica to the hafnia.", "check_against_measurements": "At this dose the method failed its check. With La, Al and Y, mean shifts from the blank were 0.37 V off, where predicting no shift gives 0.29, though the three came out in the measured order. From the stack with no layer, which wasn't the check's zero, they were 0.20 V off. The measured values were interpolated or scaled from other doses, and the other elements and quantities are unchecked at this one. Measured with Al alone, in other stacks: +40 mV for each 10¹⁴/cm² (Suarez-Segovia et al., IEEE Electron Device Letters), and +0.12 V for 0.56 nm of its oxide (Zheng et al., IEEE Transactions on Electron Devices, 2022). No measured shift was compared for Ho.", "limits": "There is no silicon channel, gate metal or fixed charge, and the layer was put at the interface by hand. The potentials have no explicit long-range electrostatics. PET-MAD's energies favour large dipoles more than r²SCAN's do, so it probably exaggerates differences between layers. The slab's free faces can set its gap. The melt's height is fixed by an assumed volume for each oxide, which the added thickness mostly repeats.", "note": "This is one small glass. Its step scatters from glass to glass by 0.6 to 1.2 V, depending on the layer, so only the mean of many is a prediction. A state's shares are as our DFT code divides it among the atoms, and another division would give other shares.", "caution": "Some of these results are doubtful; see the notes after them.", "zero_of_the_shifts": "The blank only adds HfO₂ to HfO₂, which should shift nothing, yet its vacuum step lies 0.41 ± 0.05 V from that of the stack with no layer, for an unknown cause. So the zero of these shifts is unsure by about that much, and those from the blank were mostly more negative than the measured ones. This layer's mean shift is negative from the blank and positive from the stack with no layer, so the calculation doesn't show which way it moves a threshold.", "threshold_shift_of_all_cells_V": {"mean": -0.282, "standard_error": 0.087, "cells": 128, "mean_from_the_stack_with_no_layer": 0.128}, "r2SCAN": {"vacuum_step_hafnia_less_silica_eV": -1.253, "slab_gap_eV": 4.359, "highest_filled_state_shares": {"O": 0.94, "Si": 0.01, "Hf": 0.02, "Al": 0.01, "Ho": 0.01}, "lowest_empty_state_shares": {"O": 0.38, "Si": 0.0, "Hf": 0.62, "Al": 0.0, "Ho": 0.0}, "threshold_shift_V": -0.474, "largest_force_left_eV_per_angstrom": 0.072, "dopants": {"Al": {"effective_coordination_number": 4.25, "oxygen_bond_angstrom": 1.783, "share_of_its_oxygens_on_Si": 0.38, "share_of_its_oxygens_on_Hf": 0.54}, "Ho": {"effective_coordination_number": 5.77, "oxygen_bond_angstrom": 2.289, "share_of_its_oxygens_on_Si": 0.32, "share_of_its_oxygens_on_Hf": 0.71}}, "Si_O_Si_bridges": 39, "oxygens_on_one_Si": 18, "O_O_bonds": 0}, "structure_from_the_learned_potentials": {"cell_angstrom": [10.5, 10.5, 30.0], "elements": "O O O Si O Si Si Si Si O O O Si O O Si O O Si O Si O O Si O Si O Si O Si O O O O O Si O O Si O Si O O O O O O Si O O O O O O O Si O Si Si Si Si O Si O O O O O Si O O O O Hf O Hf Hf O O O O O O O O O Hf Hf O O O Hf O Hf O O O O Hf O Hf O O O Hf O Hf Hf O O O O Hf Hf Hf O Hf Hf O Hf O O O Hf Hf Hf O O O Hf O Hf O O O O O O O O Hf O O O O O O Al O Ho O O O Ho O Ho Al Al O Al Al Ho O O O O O O O Ho Al O Ho O", "tags": "101001111001011111000011000010001111110101010010000100011110101101010100221221221222211121211122222122112111212212211112111122121221112121111222111111111111111111111111111111", "positions_angstrom": [[3.5, 5.601, 9.525], [8.64, 5.703, 7.604], [2.186, 9.787, 9.23], [5.654, 4.928, 6.794], [6.681, 10.021, 8.904], [5.337, 0.355, 8.724], [5.605, 1.876, 14.009], [4.296, 6.536, 10.594], [1.987, 5.06, 9.256], [6.353, 4.644, 8.241], [8.553, 8.902, 7.486], [1.402, 7.259, 11.632], [1.719, 0.686, 8.585], [6.606, 8.105, 12.614], [8.145, 6.158, 11.889], [10.253, 0.33, 10.766], [4.615, 0.752, 10.125], [9.621, 1.501, 11.736], [2.967, 1.622, 6.016], [2.766, 3.223, 5.705], [8.082, 9.222, 8.983], [2.188, 3.916, 8.074], [7.791, 8.015, 10.049], [2.002, 5.849, 12.039], [8.873, 7.211, 5.457], [7.969, 4.474, 8.451], [9.904, 9.843, 5.445], [2.728, 4.519, 6.659], [9.744, 4.203, 12.368], [0.227, 0.651, 5.986], [0.451, 7.987, 6.827], [4.494, 1.259, 5.523], [6.424, 4.176, 16.458], [9.223, 10.158, 9.722], [8.596, 4.494, 9.904], [3.389, 8.778, 8.833], [0.899, 1.317, 9.92], [1.678, 7.978, 16.618], [8.563, 2.838, 6.063], [8.152, 4.158, 14.519], [8.208, 5.837, 6.034], [7.398, 3.451, 11.942], [2.876, 1.287, 7.61], [3.6, 4.518, 16.064], [8.455, 3.114, 7.677], [5.592, 3.574, 5.929], [3.632, 6.094, 12.029], [9.53, 8.482, 6.273], [0.432, 0.506, 7.602], [6.58, 5.996, 5.986], [1.726, 0.815, 5.324], [4.05, 8.073, 10.127], [4.114, 5.325, 6.92], [0.811, 6.047, 8.613], [7.326, 1.817, 5.648], [7.088, 7.268, 11.332], [3.246, 9.835, 12.045], [3.934, 0.737, 11.661], [1.352, 9.011, 15.386], [1.43, 6.865, 7.361], [6.578, 4.54, 14.904], [1.761, 5.754, 6.21], [8.416, 4.623, 11.502], [1.552, 4.7, 10.803], [8.563, 4.352, 5.378], [5.879, 6.353, 10.691], [5.712, 1.647, 7.762], [4.43, 9.685, 7.999], [5.797, 2.002, 6.191], [0.484, 9.84, 11.77], [2.737, 7.598, 7.991], [9.898, 2.016, 5.682], [8.237, 3.01, 22.863], [9.711, 10.01, 24.247], [10.426, 2.457, 14.26], [9.713, 3.01, 24.247], [1.874, 8.259, 23.144], [6.859, 8.367, 21.049], [0.507, 4.758, 24.615], [2.987, 6.509, 22.86], [9.238, 5.217, 17.815], [5.708, 6.511, 22.666], [8.566, 1.261, 24.676], [3.314, 4.76, 24.674], [8.235, 6.513, 22.863], [1.303, 1.249, 20.824], [2.819, 4.804, 17.981], [0.052, 6.61, 17.448], [0.506, 8.26, 24.618], [4.423, 8.055, 20.266], [5.706, 10.01, 22.666], [5.498, 10.018, 20.353], [4.3, 1.317, 20.299], [8.208, 8.317, 19.449], [0.46, 3.009, 22.659], [5.755, 1.259, 24.622], [2.989, 3.01, 22.859], [8.566, 8.262, 24.676], [4.46, 3.008, 24.25], [6.756, 1.204, 20.922], [7.124, 1.261, 23.151], [3.313, 1.26, 24.673], [9.814, 1.225, 17.282], [10.268, 9.558, 15.321], [7.125, 4.761, 23.149], [7.16, 1.404, 14.194], [5.605, 6.378, 20.537], [5.48, 2.967, 20.573], [0.458, 10.008, 22.66], [4.251, 2.754, 17.783], [0.458, 6.51, 22.661], [8.567, 4.762, 24.675], [8.517, 2.464, 13.242], [7.122, 8.261, 23.153], [1.876, 4.758, 23.144], [1.703, 4.913, 21.144], [2.871, 8.171, 18.945], [0.446, 9.752, 20.56], [7.155, 6.487, 19.252], [4.458, 10.009, 24.25], [4.118, 9.838, 18.394], [6.863, 4.678, 21.084], [1.448, 6.457, 19.0], [8.306, 4.64, 19.433], [1.875, 1.26, 23.143], [9.711, 6.51, 24.247], [9.922, 7.777, 20.326], [5.755, 4.759, 24.62], [3.702, 6.676, 17.751], [4.458, 6.508, 24.25], [5.71, 3.009, 22.665], [0.487, 1.211, 15.81], [6.128, 6.062, 14.608], [6.746, 9.698, 18.782], [3.313, 8.26, 24.672], [1.782, 8.14, 20.987], [0.506, 1.261, 24.615], [6.769, 3.161, 18.99], [9.14, 10.139, 19.921], [9.843, 5.119, 20.576], [0.548, 3.304, 20.557], [2.986, 10.01, 22.86], [8.235, 10.011, 22.863], [5.754, 8.26, 24.625], [6.647, 1.269, 17.136], [1.612, 5.034, 13.372], [4.622, 1.518, 15.289], [6.253, 7.813, 14.327], [5.598, 3.516, 14.038], [8.207, 1.196, 18.731], [9.133, 8.21, 17.606], [1.261, 5.245, 16.576], [2.061, 10.42, 15.65], [10.288, 4.917, 14.666], [1.87, 8.259, 14.047], [3.403, 6.697, 15.469], [0.636, 6.438, 20.775], [6.0, 2.842, 17.424], [5.149, 1.106, 12.684], [3.602, 2.755, 16.072], [8.974, 8.42, 15.836], [2.664, 1.243, 18.767], [7.328, 8.734, 15.432], [1.994, 2.28, 16.536], [9.763, 6.859, 15.471], [9.3, 2.834, 19.711], [4.498, 4.765, 19.941], [1.552, 9.765, 18.909], [4.775, 8.34, 15.191], [1.043, 2.808, 12.009], [1.821, 8.855, 12.305], [1.833, 3.341, 19.026], [5.609, 9.935, 16.646], [2.891, 1.957, 11.828]]}, "structure_after_r2SCAN": {"cell_angstrom": [10.5, 10.5, 30.0], "elements": "O O O Si O Si Si Si Si O O O Si O O Si O O Si O Si O O Si O Si O Si O Si O O O O O Si O O Si O Si O O O O O O Si O O O O O O O Si O Si Si Si Si O Si O O O O O Si O O O O Hf O Hf Hf O O O O O O O O O Hf Hf O O O Hf O Hf O O O O Hf O Hf O O O Hf O Hf Hf O O O O Hf Hf Hf O Hf Hf O Hf O O O Hf Hf Hf O O O Hf O Hf O O O O O O O O Hf O O O O O O Al O Ho O O O Ho O Ho Al Al O Al Al Ho O O O O O O O Ho Al O Ho O", "tags": "101001111001011111000011000010001111110101010010000100011110101101010100221221221222211121211122222122112111212212211112111122121221112121111222111111111111111111111111111111", "positions_angstrom": [[3.505, 5.601, 9.5], [8.64, 5.703, 7.604], [2.196, 9.78, 9.208], [5.654, 4.928, 6.794], [6.681, 10.021, 8.904], [5.332, 0.342, 8.683], [5.669, 1.798, 13.804], [4.333, 6.531, 10.539], [1.994, 5.065, 9.243], [6.353, 4.644, 8.241], [8.553, 8.902, 7.486], [1.451, 7.254, 11.438], [1.719, 0.686, 8.585], [6.517, 8.107, 12.432], [8.161, 6.179, 11.85], [10.254, 0.32, 10.726], [4.533, 0.77, 10.023], [9.618, 1.522, 11.618], [2.967, 1.622, 6.016], [2.766, 3.223, 5.705], [8.082, 9.222, 8.983], [2.188, 3.916, 8.074], [7.817, 7.97, 9.972], [2.034, 5.875, 11.969], [8.873, 7.211, 5.457], [7.969, 4.474, 8.451], [9.904, 9.843, 5.445], [2.728, 4.519, 6.659], [9.816, 4.234, 12.294], [0.227, 0.651, 5.986], [0.451, 7.987, 6.827], [4.494, 1.259, 5.523], [6.431, 4.142, 16.266], [9.228, 10.149, 9.696], [8.676, 4.535, 9.861], [3.41, 8.78, 8.803], [0.927, 1.32, 9.916], [1.707, 7.915, 16.413], [8.563, 2.838, 6.063], [8.2, 4.099, 14.399], [8.208, 5.837, 6.034], [7.459, 3.474, 11.83], [2.876, 1.287, 7.61], [3.637, 4.412, 15.783], [8.455, 3.114, 7.677], [5.592, 3.574, 5.929], [3.67, 6.126, 11.99], [9.53, 8.482, 6.273], [0.432, 0.506, 7.602], [6.58, 5.996, 5.986], [1.726, 0.815, 5.324], [4.117, 8.073, 10.072], [4.114, 5.325, 6.92], [0.811, 6.047, 8.613], [7.326, 1.817, 5.648], [7.086, 7.231, 11.227], [3.24, 9.83, 11.934], [3.926, 0.731, 11.576], [1.409, 8.945, 15.178], [1.43, 6.865, 7.361], [6.617, 4.487, 14.71], [1.761, 5.754, 6.21], [8.484, 4.66, 11.453], [1.593, 4.673, 10.79], [8.563, 4.352, 5.378], [5.91, 6.284, 10.578], [5.712, 1.647, 7.762], [4.441, 9.672, 7.941], [5.797, 2.002, 6.191], [0.475, 9.843, 11.746], [2.737, 7.598, 7.991], [9.898, 2.016, 5.682], [8.213, 2.873, 22.414], [9.686, 9.872, 23.798], [10.477, 2.409, 14.044], [9.688, 2.872, 23.798], [1.849, 8.122, 22.695], [6.85, 8.194, 20.612], [0.482, 4.62, 24.166], [2.962, 6.372, 22.411], [9.308, 5.088, 17.349], [5.683, 6.374, 22.217], [8.541, 1.123, 24.227], [3.29, 4.622, 24.225], [8.211, 6.375, 22.414], [1.294, 1.11, 20.383], [2.925, 4.715, 17.727], [0.076, 6.579, 17.198], [0.482, 8.123, 24.169], [4.419, 7.934, 19.878], [5.682, 9.872, 22.217], [5.456, 9.885, 19.923], [4.27, 1.189, 19.927], [8.192, 8.198, 19.019], [0.436, 2.871, 22.21], [5.73, 1.122, 24.174], [2.964, 2.872, 22.41], [8.542, 8.124, 24.227], [4.436, 2.871, 23.801], [6.742, 1.069, 20.48], [7.099, 1.123, 22.702], [3.289, 1.123, 24.224], [9.862, 1.106, 17.019], [10.332, 9.494, 15.034], [7.101, 4.623, 22.7], [7.213, 1.315, 14.009], [5.624, 6.263, 20.079], [5.464, 2.82, 20.14], [0.433, 9.871, 22.211], [4.273, 2.611, 17.47], [0.434, 6.373, 22.212], [8.542, 4.625, 24.226], [8.535, 2.451, 13.124], [7.097, 8.124, 22.704], [1.851, 4.62, 22.695], [1.689, 4.77, 20.708], [2.877, 8.067, 18.54], [0.445, 9.633, 20.112], [7.167, 6.356, 18.79], [4.433, 9.872, 23.801], [4.144, 9.758, 18.07], [6.833, 4.566, 20.633], [1.552, 6.301, 18.658], [8.307, 4.513, 18.947], [1.85, 1.123, 22.694], [9.687, 6.373, 23.798], [9.99, 7.582, 19.682], [5.731, 4.622, 24.171], [3.764, 6.594, 17.398], [4.434, 6.371, 23.801], [5.685, 2.871, 22.216], [0.504, 1.101, 15.535], [6.173, 5.98, 14.352], [6.735, 9.558, 18.364], [3.289, 8.122, 24.223], [1.759, 8.031, 20.566], [0.481, 1.123, 24.166], [6.787, 3.003, 18.62], [9.1, 9.983, 19.582], [9.828, 4.992, 20.114], [0.524, 3.167, 20.114], [2.961, 9.872, 22.411], [8.21, 9.873, 22.414], [5.729, 8.122, 24.176], [6.689, 1.151, 16.78], [1.678, 5.157, 13.357], [4.642, 1.426, 15.035], [6.208, 7.728, 14.122], [5.668, 3.433, 13.845], [8.19, 1.057, 18.391], [9.128, 8.144, 17.212], [1.339, 5.272, 16.267], [2.129, 10.338, 15.469], [10.356, 4.83, 14.598], [1.934, 8.18, 13.857], [3.306, 6.538, 15.158], [0.647, 6.284, 20.341], [6.008, 2.701, 17.066], [5.245, 1.029, 12.475], [3.591, 2.662, 15.769], [8.999, 8.349, 15.461], [2.656, 1.125, 18.385], [7.333, 8.675, 15.133], [1.987, 2.21, 16.213], [9.846, 6.823, 15.155], [9.283, 2.714, 19.272], [4.473, 4.657, 19.453], [1.557, 9.67, 18.486], [4.738, 8.206, 14.982], [1.035, 2.767, 11.902], [1.837, 8.831, 12.161], [1.85, 3.211, 18.641], [5.606, 9.827, 16.325], [2.924, 1.963, 11.866]]}, "notes_on_the_results": {"known_limit": "Where our DFT code holds a lanthanide's 4f shell in the core, it uses pslibrary's PAW files with an added f projector. That projector was set by agreement with VASP, so a repeat in VASP isn't wholly independent. "}, "run_times": ["melt and quench of 2 cells with the learned potential PET-MAD, 64 runs (174 atoms): 2,247 to 5,195 s each on 4 vCPUs (AMD EPYC, Intel Xeon).", "r²SCAN relaxation in our DFT code, 128 runs (174 atoms): 154 to 872 s each on 16 vCPUs (AMD EPYC, Intel Xeon).", "HSE06 single point in our DFT code, 4 runs (174 atoms): 819 to 1,365 s each on 16 vCPUs (AMD EPYC, Intel Xeon)."]}